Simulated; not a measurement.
{"material": "amorphous SiO₂/largely crystalline HfO₂ with an oxide layer of 75% Pm and 25% W", "family": "dipole layers between amorphous silica and largely crystalline hafnia", "design": {"dopant": "W", "codopant": "Pm", "share": 75}, "added_cations_1e14_per_cm2": {"Pm": 5.44, "W": 1.81}, "method": "Learned potentials made this structure. NEP89 quenched the two films, and PET-MAD relaxed them, and then, with every mass set to 25 u, melted the middle of the stack at 5000 K, held it at 3200 K for 4.5 ps, cooled it to 1400 K in 9 ps and then to 100 K, and relaxed it. r²SCAN in our DFT code at 500 eV (PAW, Γ point, dipole correction) then relaxed it for up to 12 steps, towards 0.12 eV/Å. Atoms tagged 0 stayed where the potentials put them, and those tagged 2 moved as one body. The undoped stacks' and crystalline oxides' values were calculated beforehand in our DFT code, with the same PAW files. A threshold shift is the vacuum step of a blank, which is the same stack with a layer of HfO₂, less this stack's. The learned potential is poor for open 4f shells, so it melted La in place of Pm, and only the DFT relaxation tells the two apart. There Pm is trivalent, with its 4f electrons held in the core, so their levels are left out of the gap.", "check_against_measurements": "This method missed its check: for six elements, differences between mean shifts were 0.32 V off, where 0.25 was allowed and predicting no change gives 0.44. That supports a large change's direction, and not its size. The other quantities are unchecked. No measured shift was compared for Pm. No measured shift was compared for W.", "limits": "There is no silicon channel, gate metal or fixed charge, and the layer was put at the interface by hand. The potentials have no explicit long-range electrostatics. PET-MAD's energies favour large dipoles more than r²SCAN's do, so it probably exaggerates differences between layers. The slab's free faces can set its gap. The melt's height is fixed by an assumed volume for each oxide, which the added thickness mostly repeats.", "note": "This is one small glass. Its step scatters from glass to glass by 0.6 to 1.2 V, depending on the layer, so only the mean of many is a prediction. A state's shares are as our DFT code divides it among the atoms, and another division would give other shares.", "caution": "Some of these results are doubtful; see the notes after them.", "zero_of_the_shifts": "The blank only adds HfO₂ to HfO₂, which should shift nothing, yet its vacuum step lies 0.26 ± 0.05 V from that of the stack with no layer, for an unknown cause. So the zero of these shifts is unsure by about that much, and those from the blank were mostly more negative than the measured ones.", "threshold_shift_of_all_cells_V": {"mean": -0.418, "standard_error": 0.075, "cells": 128, "mean_from_the_stack_with_no_layer": -0.153}, "r2SCAN": {"vacuum_step_hafnia_less_silica_eV": -0.484, "slab_gap_eV": 2.388, "highest_filled_state_shares": {"O": 0.96, "Si": 0.0, "Hf": 0.04, "Pm": 0.0, "W": 0.0}, "lowest_empty_state_shares": {"O": 0.39, "Si": 0.0, "Hf": 0.03, "Pm": 0.03, "W": 0.55}, "threshold_shift_V": -1.374, "largest_force_left_eV_per_angstrom": 0.103, "dopants": {"Pm": {"effective_coordination_number": 5.75, "oxygen_bond_angstrom": 2.381, "share_of_its_oxygens_on_Si": 0.3, "share_of_its_oxygens_on_Hf": 0.73}, "W": {"effective_coordination_number": 4.84, "oxygen_bond_angstrom": 1.873, "share_of_its_oxygens_on_Si": 0.18, "share_of_its_oxygens_on_Hf": 0.64}}, "Si_O_Si_bridges": 42, "oxygens_on_one_Si": 12, "O_O_bonds": 0}, "structure_from_the_learned_potentials": {"cell_angstrom": [10.5, 10.5, 30.0], "elements": "O O Si O Si O O O O O Si Si O O O O O O O Si O O Si O O O O O Si O O O O Si O Si O Si O O Si O O O Si O O O Si O Si Si Si Si Si O O O O O O O O O Si Si Si Si O Si O Si Hf O O O Hf Hf O O O O O O Hf Hf O O O O O O O O O O O O O O O Hf Hf O O Hf Hf O O Hf Hf O O O Hf O O Hf Hf Hf O Hf O O O O O Hf O O Hf Hf O Hf O O O O Hf Hf O O Hf Hf Pm O Pm O O O Pm O Pm O W O W Pm O O O O Pm O O O O", "tags": "00010011011110000011101100110101000001010110010010111111110011111000000011221221212122212111122122222211211112222122112211212112221121111212111211111111111111111111111", "positions_angstrom": [[3.497, 2.172, 6.498], [4.709, 10.22, 8.825], [0.591, 2.062, 8.86], [7.34, 2.544, 9.246], [2.102, 1.363, 6.508], [1.678, 7.81, 5.4], [8.521, 10.013, 15.988], [2.816, 3.75, 10.944], [9.574, 1.588, 8.516], [8.567, 0.948, 10.884], [6.752, 3.869, 9.876], [8.275, 5.69, 11.722], [5.452, 3.868, 10.853], [1.025, 2.388, 5.842], [9.637, 4.157, 6.591], [4.038, 8.484, 6.052], [7.383, 0.137, 8.467], [5.687, 0.768, 6.658], [6.969, 6.65, 11.706], [4.12, 4.558, 11.462], [9.455, 6.45, 10.841], [10.448, 8.305, 9.133], [4.578, 0.992, 9.799], [7.942, 4.296, 10.934], [1.365, 6.654, 7.78], [8.922, 6.267, 8.211], [7.828, 8.176, 9.834], [2.391, 7.917, 10.056], [2.509, 8.99, 6.158], [5.158, 8.237, 10.581], [2.26, 10.498, 5.633], [0.784, 2.144, 10.481], [4.19, 7.248, 8.428], [8.236, 1.189, 9.335], [9.948, 6.637, 5.865], [6.011, 10.142, 7.799], [7.526, 5.428, 6.171], [3.93, 7.369, 9.995], [5.747, 3.474, 6.572], [6.118, 6.438, 14.352], [4.978, 2.168, 7.112], [8.778, 5.23, 13.166], [0.536, 3.803, 12.481], [4.911, 2.234, 8.755], [9.001, 5.64, 6.719], [3.194, 0.704, 10.623], [5.216, 6.1, 6.532], [1.629, 1.094, 8.056], [1.61, 2.952, 11.656], [0.963, 3.523, 8.22], [6.708, 8.102, 11.034], [9.174, 7.309, 9.448], [5.919, 0.176, 12.344], [2.938, 0.478, 12.225], [5.736, 7.568, 15.412], [3.952, 6.023, 10.844], [0.82, 10.152, 15.333], [2.319, 1.895, 12.705], [6.573, 4.87, 8.625], [2.074, 9.091, 7.71], [0.132, 8.169, 13.619], [4.104, 4.607, 13.076], [9.735, 6.531, 16.373], [4.355, 10.49, 12.874], [0.499, 9.705, 13.699], [6.244, 4.941, 7.018], [4.938, 7.596, 7.06], [1.471, 7.997, 8.706], [6.199, 8.6, 7.332], [1.042, 6.544, 6.181], [1.518, 5.007, 5.898], [0.704, 3.779, 6.617], [10.363, 8.42, 20.645], [10.095, 2.781, 19.793], [6.534, 6.512, 22.785], [10.034, 3.989, 22.595], [9.882, 0.859, 19.866], [8.284, 5.397, 23.077], [8.28, 9.276, 24.531], [9.965, 9.448, 19.018], [6.534, 3.988, 22.593], [8.292, 5.181, 21.026], [3.034, 6.511, 22.786], [6.754, 9.462, 18.986], [4.783, 5.398, 23.077], [1.282, 0.149, 23.063], [8.287, 6.837, 24.597], [6.471, 7.337, 16.836], [10.033, 1.268, 22.777], [4.532, 1.484, 18.95], [8.39, 7.901, 20.616], [5.732, 9.166, 15.121], [1.584, 7.844, 16.888], [4.781, 9.277, 24.535], [4.784, 6.836, 24.6], [3.517, 3.93, 16.2], [6.531, 9.24, 22.581], [4.782, 4.023, 24.546], [10.034, 6.514, 22.775], [4.781, 1.581, 24.592], [10.034, 9.243, 22.579], [6.534, 7.986, 24.168], [6.689, 0.525, 15.478], [8.416, 5.027, 18.602], [3.034, 9.238, 22.581], [9.974, 4.696, 20.017], [6.363, 0.957, 19.561], [8.25, 0.377, 20.831], [4.783, 1.088, 15.718], [1.282, 5.397, 23.076], [10.034, 7.985, 24.162], [1.284, 4.023, 24.548], [1.283, 1.58, 24.594], [1.402, 5.289, 15.716], [3.034, 7.986, 24.168], [3.033, 1.264, 22.776], [1.788, 7.958, 20.522], [6.543, 4.664, 20.052], [10.034, 2.73, 24.175], [6.533, 2.73, 24.173], [4.389, 7.894, 20.168], [1.634, 3.32, 16.606], [8.282, 4.023, 24.549], [1.244, 5.315, 20.923], [3.032, 3.987, 22.592], [5.186, 10.377, 20.918], [6.698, 1.475, 17.38], [4.782, 0.148, 23.061], [1.279, 6.836, 24.597], [6.533, 1.264, 22.779], [4.768, 4.979, 14.901], [2.964, 6.283, 20.479], [8.283, 1.581, 24.596], [4.692, 2.512, 17.229], [4.242, 6.943, 15.892], [8.378, 1.894, 15.23], [4.738, 5.275, 20.924], [1.282, 9.276, 24.534], [4.724, 7.227, 18.115], [8.283, 0.151, 23.062], [3.077, 6.126, 18.494], [6.376, 6.732, 19.324], [6.408, 8.427, 20.638], [3.033, 2.73, 24.171], [8.346, 7.733, 18.11], [1.874, 9.891, 12.806], [8.908, 2.292, 12.631], [9.956, 1.175, 17.563], [2.614, 1.683, 17.163], [5.702, 4.146, 18.142], [7.802, 3.656, 17.025], [10.49, 6.707, 18.959], [3.134, 9.941, 19.938], [0.931, 0.046, 20.86], [0.79, 6.335, 17.249], [6.776, 9.316, 12.103], [9.834, 0.825, 15.826], [3.229, 9.934, 15.965], [6.03, 3.64, 15.502], [7.075, 2.745, 19.9], [9.9, 0.387, 13.552], [0.32, 2.439, 15.377], [0.339, 5.932, 13.736], [6.735, 1.014, 13.456], [0.776, 4.441, 18.03], [3.988, 9.06, 17.831], [5.727, 1.0, 10.951]]}, "structure_after_r2SCAN": {"cell_angstrom": [10.5, 10.5, 30.0], "elements": "O O Si O Si O O O O O Si Si O O O O O O O Si O O Si O O O O O Si O O O O Si O Si O Si O O Si O O O Si O O O Si O Si Si Si Si Si O O O O O O O O O Si Si Si Si O Si O Si Hf O O O Hf Hf O O O O O O Hf Hf O O O O O O O O O O O O O O O Hf Hf O O Hf Hf O O Hf Hf O O O Hf O O Hf Hf Hf O Hf O O O O O Hf O O Hf Hf O Hf O O O O Hf Hf O O Hf Hf Pm O Pm O O O Pm O Pm O W O W Pm O O O O Pm O O O O", "tags": "00010011011110000011101100110101000001010110010010111111110011111000000011221221212122212111122122222211211112222122112211212112221121111212111211111111111111111111111", "positions_angstrom": [[3.497, 2.172, 6.498], [4.709, 10.22, 8.825], [0.591, 2.062, 8.86], [7.354, 2.543, 9.168], [2.102, 1.363, 6.508], [1.678, 7.81, 5.4], [8.859, 10.044, 15.767], [2.874, 3.779, 11.003], [9.574, 1.588, 8.516], [8.587, 0.965, 10.868], [6.797, 3.848, 9.851], [8.318, 5.651, 11.679], [5.496, 3.826, 10.804], [1.025, 2.388, 5.842], [9.637, 4.157, 6.591], [4.038, 8.484, 6.052], [7.383, 0.137, 8.467], [5.687, 0.768, 6.658], [6.99, 6.582, 11.569], [4.217, 4.56, 11.461], [9.483, 6.433, 10.808], [10.448, 8.305, 9.133], [4.628, 0.999, 9.784], [8.004, 4.235, 10.907], [1.365, 6.654, 7.78], [8.922, 6.267, 8.211], [7.841, 8.181, 9.79], [2.399, 7.9, 10.047], [2.509, 8.99, 6.158], [5.17, 8.244, 10.574], [2.26, 10.498, 5.633], [0.825, 2.17, 10.482], [4.19, 7.248, 8.428], [8.236, 1.189, 9.335], [9.948, 6.637, 5.865], [6.011, 10.142, 7.799], [7.526, 5.428, 6.171], [3.943, 7.367, 9.998], [5.747, 3.474, 6.572], [6.555, 6.493, 14.126], [4.978, 2.168, 7.112], [8.84, 5.195, 13.111], [0.578, 3.804, 12.496], [4.911, 2.234, 8.755], [9.001, 5.64, 6.719], [3.261, 0.771, 10.613], [5.216, 6.1, 6.532], [1.629, 1.094, 8.056], [1.663, 2.964, 11.675], [0.963, 3.523, 8.22], [6.73, 8.074, 10.99], [9.183, 7.31, 9.439], [6.071, 0.201, 12.27], [3.079, 0.526, 12.208], [6.194, 7.644, 15.162], [4.006, 6.018, 10.833], [1.121, 10.159, 15.171], [2.391, 1.9, 12.712], [6.573, 4.87, 8.625], [2.074, 9.091, 7.71], [0.265, 8.187, 13.426], [4.378, 4.614, 13.055], [10.293, 6.728, 16.024], [4.515, 10.606, 12.863], [0.715, 9.695, 13.564], [6.244, 4.941, 7.018], [4.938, 7.596, 7.06], [1.471, 7.997, 8.706], [6.199, 8.6, 7.332], [1.042, 6.544, 6.181], [1.518, 5.007, 5.898], [0.704, 3.779, 6.617], [10.998, 8.516, 20.25], [10.827, 2.855, 19.47], [7.164, 6.557, 22.429], [10.664, 4.034, 22.239], [10.454, 0.947, 19.516], [8.914, 5.442, 22.721], [8.91, 9.321, 24.175], [10.531, 9.534, 18.634], [7.164, 4.033, 22.237], [8.907, 5.212, 20.656], [3.664, 6.557, 22.43], [7.307, 9.473, 18.657], [5.413, 5.443, 22.721], [1.912, 0.194, 22.707], [8.917, 6.882, 24.241], [7.035, 7.57, 16.541], [10.663, 1.314, 22.421], [5.042, 1.558, 18.796], [9.025, 7.95, 20.24], [6.017, 9.231, 14.847], [2.214, 7.92, 16.458], [5.411, 9.322, 24.178], [5.414, 6.881, 24.244], [3.977, 3.981, 16.037], [7.161, 9.285, 22.225], [5.412, 4.068, 24.19], [10.664, 6.56, 22.419], [5.412, 1.626, 24.235], [10.664, 9.288, 22.223], [7.164, 8.032, 23.811], [7.016, 0.523, 15.274], [9.059, 5.112, 18.184], [3.664, 9.283, 22.224], [10.594, 4.759, 19.639], [6.94, 0.975, 19.249], [8.824, 0.441, 20.48], [5.139, 1.138, 15.538], [1.913, 5.442, 22.72], [10.664, 8.03, 23.806], [1.914, 4.068, 24.192], [1.913, 1.626, 24.238], [1.821, 5.321, 15.368], [3.664, 8.031, 23.812], [3.663, 1.309, 22.419], [2.415, 8.037, 20.148], [7.136, 4.729, 19.736], [10.664, 2.776, 23.819], [7.163, 2.775, 23.817], [5.015, 7.954, 19.893], [2.094, 3.38, 16.346], [8.912, 4.068, 24.193], [1.845, 5.404, 20.561], [3.662, 4.033, 22.236], [5.805, 10.405, 20.611], [7.069, 1.422, 17.149], [5.412, 0.193, 22.705], [1.909, 6.881, 24.241], [7.163, 1.309, 22.423], [5.268, 5.004, 14.78], [3.573, 6.352, 20.146], [8.913, 1.626, 24.239], [5.117, 2.537, 17.055], [4.786, 6.948, 15.761], [8.71, 1.937, 14.987], [5.356, 5.329, 20.586], [1.912, 9.321, 24.177], [5.309, 7.422, 17.843], [8.913, 0.196, 22.706], [3.691, 6.265, 18.181], [7.0, 6.759, 19.004], [7.043, 8.455, 20.33], [3.663, 2.775, 23.815], [8.903, 7.715, 17.847], [2.101, 9.842, 12.702], [9.058, 2.307, 12.554], [10.106, 1.315, 17.368], [3.003, 1.698, 16.941], [6.207, 4.162, 17.908], [8.227, 3.47, 16.966], [11.1, 6.85, 18.582], [3.754, 9.983, 19.734], [1.54, 0.086, 20.474], [1.365, 6.456, 16.892], [6.846, 9.286, 12.055], [10.153, 0.876, 15.622], [3.544, 10.076, 15.813], [6.527, 3.656, 15.338], [7.794, 2.786, 19.368], [10.178, 0.439, 13.404], [0.688, 2.45, 15.254], [0.326, 5.993, 13.72], [6.972, 1.076, 13.28], [1.39, 4.597, 17.744], [4.432, 9.222, 17.612], [5.828, 0.976, 10.866]]}, "notes_on_the_results": {"known_limit": "Where our DFT code holds a lanthanide's 4f shell in the core, it uses pslibrary's PAW files with an added f projector. That projector was set by agreement with VASP, so a repeat in VASP isn't wholly independent. "}, "run_times": ["melt and quench of 2 cells with the learned potential PET-MAD, 64 runs (167 atoms): 3,200 to 5,192 s each on 4 vCPUs (AMD EPYC, Intel Xeon).", "r²SCAN relaxation in our DFT code, 128 runs (167 atoms): 168 to 844 s each on 16 vCPUs (AMD EPYC, Intel Xeon).", "HSE06 single point in our DFT code, 4 runs (167 atoms): 476 to 1,114 s each on 16 vCPUs (AMD EPYC, Intel Xeon)."]}